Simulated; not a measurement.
{"formula": "HgCd5Cl12", "space_group": "C2/m", "property": "relaxed structure and formation energy", "method": {"name": "r²SCAN+rVV10", "program": "dft", "known_error": "On layered crystals in our tests, it missed measured formation enthalpies by 0.08 eV per atom and volumes by 1.9% on average. Its competing phases and elements may have used any of our builds. Put on one zero, their energies agreed within 0.13 meV per atom in nine of ten, but about one magnetic run in fifty ended in another state."}, "notes": ["A learned potential took the relaxation's first steps, and DFT finished it. No distortion of lower symmetry was looked for, except any that an order of spins or orbitals brings, so the crystal may be unstable against one.", "The values with spin–orbit coupling rest on a further run, with no atom moved. All the others leave it out.", "The hull is built from a list of measured and predicted phases of these elements, in the same method. Most of those were relaxed by a learned potential and then loosely by DFT, which in a few left the potential's cell as it was.", "A label such as Cd1 counts that element's sites, in the structure's order.", "The formation energy is relative to solid Hg, hcp Cd and Cl₂ molecules.", "Our list of phases has no other structure of this formula, so none was compared.", "The gap of a halide in r²SCAN+rVV10 is typically 25 to 35% too narrow, by our tests."], "caution": "Some of these results are doubtful; see the notes after them.", "values": {"formation_energy_eV_per_atom": -1.326, "energy_above_hull_meV_per_atom": 6, "cohesive_energy_eV_per_atom": 2.61, "band_gap_eV": 3.42, "density_g_per_cm3": 4.42, "volume_Å3_per_atom": 24.77, "magnetic_order": "none", "formation_energy_with_spin_orbit_eV_per_atom": -1.322, "band_gap_with_spin_orbit_eV": 3.39, "dimensions_of_bonding": 2, "is_polar": false, "nearest_neighbours_Å": {"Cd–Cl": 2.64, "Hg–Cl": 2.68}, "neighbours": {"Hg": "6 Cl at 2.68 Å [HgCl₆ octahedron, angles 87 to 93°]", "Cd1, Cd2 and Cd3": "6 Cl at 2.64 Å [CdCl₆ octahedron, angles 86 to 93°]", "Cl1 and Cl3": "3 Cd at 2.64 Å", "Cl2 and Cl4": "2 Cd at 2.64 Å and 1 Hg at 2.68 Å"}, "shortest_distances_of_other_pairs_Å": {"Cd–Cd": 3.84, "Hg–Cd": 3.84}, "lowest_mixture_of_other_formulas": [{"formula": "CdCl2", "space_group": "R-3m", "share_of_atoms": 0.833, "formation_energy_eV_per_atom": -1.429, "structure_is_from": "the Materials Project"}, {"formula": "HgCl2", "space_group": "Pnma", "share_of_atoms": 0.167, "formation_energy_eV_per_atom": -0.845, "structure_is_from": "the Materials Project"}], "energy_above_that_mixture_meV_per_atom": 6}, "structure": {"cell": {"a": 6.654, "b": 11.526, "c": 11.838, "beta": 100.79}, "sites": [["Hg", "2a", 0, 0, 0], ["Cd", "2d", 0, 0.5, 0.5], ["Cd", "4g", 0, 0.3333, 0], ["Cd", "4h", 0, 0.1665, 0.5], ["Cl", "4i", 0.1255, 0, 0.3766], ["Cl", "4i", 0.2972, 0, 0.8751], ["Cl", "8j", 0.1257, 0.3334, 0.3771], ["Cl", "8j", 0.2111, 0.1695, 0.1249]], "relaxed_in": "r²SCAN+rVV10", "before_relaxation": {"source": "a calculated one from the Alexandria database", "space_group": "C2/m", "cell": {"a": 6.772, "b": 11.752, "c": 12.762, "beta": 90.09}, "sites": [["Hg", "2a", 0, 0, 0], ["Cd", "2d", 0, 0.5, 0.5], ["Cd", "4g", 0, 0.3334, 0], ["Cd", "4h", 0, 0.1665, 0.5], ["Cl", "4i", 0.1667, 0, 0.3874], ["Cl", "4i", 0.3379, 0, 0.8861], ["Cl", "8j", 0.1662, 0.3332, 0.3872], ["Cl", "8j", 0.169, 0.1691, 0.114]]}}, "notes_on_the_results": {"notes": ["Through its 6 Cl, Hg shares edges with 6 Cd. Through their 6 Cl, Cd1 and Cd3 each share edges with 6 Cd. Through its 6 Cl, Cd2 shares edges with 3 Hg and 3 Cd.", "The strongest bonds, judged by their lengths, form layers, and the shortest contact between those is Cl–Cl at 3.67 Å.", "No moments survive from a start with parallel spins.", "Whether the band gap is direct is left open, since the calculated cell is nearly 3 copies of a smaller one, whose bands it folds together."]}, "run_times": {"relaxation_and_ground_state": ["The learned potential PET-MAD, first guess at the structure, which DFT may not use (18 atoms): 17 s on 4 vCPUs (AMD EPYC).", "r²SCAN+rVV10 single point (18 atoms, 24 k-points, spin-polarised): 8 s on 16 vCPUs (Intel Xeon).", "r²SCAN+rVV10 single point (18 atoms, 18 k-points): 19 s on 4 vCPUs (Intel Xeon).", "r²SCAN+rVV10 relaxation, 3 runs (18 atoms): from 14 s (24 k-points, 2 steps) to 21 s (24 k-points, 8 steps) on 16 vCPUs (Intel Xeon), summing to 50 s.", "r²SCAN+rVV10 single point with band energies, 2 runs (18 atoms, 24 k-points): 12 s (bands at 50 k-points) and 35 s (bands at 67 k-points) on 16 vCPUs (Intel Xeon).", "r²SCAN+rVV10+SOC single point with band energies (18 atoms, 18 k-points, bands at 11 k-points): 22 s on 16 vCPUs (Intel Xeon).", "Together these used 36 vCPU-minutes."]}}